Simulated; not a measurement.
{"formula": "Ti4Ta2Mo", "space_group": "P-1", "property": "Bader charges", "method": {"name": "r²SCAN, with Bader's analysis of the density", "program": "our DFT code", "known_error": "In our tests on over 100 crystals, our DFT code's and VASP's mean charges of an element differed by 0.01 e in the median, and by about 0.3 e at most, in perchlorates, where our DFT code's match a calculation with all the electrons."}, "notes": ["A Bader charge is not an oxidation state: in a salt it's usually smaller, and in an alloy it also counts how the atoms share the space.", "Our own script averages the atoms' charges, and gives any maximum of the density on a bond between two like atoms of a non-metal or metalloid to those atoms.", "Electrons between the atoms, as in an electride, count as an atom's unless the density has a maximum there.", "The values leave out spin–orbit coupling."], "structure": {"cell": {"a": 2.869, "b": 6.969, "c": 7.05, "alpha": 117.13, "beta": 98.94, "gamma": 98.64}, "sites": [["Ti", "2i", 0.0798, 0.5895, 0.8602], ["Ti", "2i", 0.2248, 0.1446, 0.7265], ["Ta", "2i", 0.453, 0.721, 0.5774], ["Mo", "1a", 0, 0, 0]], "relaxed_in": "r²SCAN", "starting_structure": "a calculated one from the Alexandria database"}, "values": {"mean_charges_e": {"Ti": 0.65, "Ta": -0.69, "Mo": -1.23}, "mean_basin_volumes_Å3": {"Ti": 13.6, "Ta": 22.0, "Mo": 21.3}}, "ground_state": {"method": "r²SCAN", "program": "our DFT code", "energy_above_hull_meV_per_atom": 76, "magnetic_order": "none"}, "run_times": {"this_property": ["Our DFT code, r²SCAN single point with Bader charges (7 atoms, 833 k-points): 25 s on 16 vCPUs (AMD EPYC)."]}}